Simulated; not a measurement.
{"title": "Diffusion of Sb through RhAl, by Rh vacancies", "series": ["Guests in RhAl, on the Rh site", "Sb in intermetallic compounds, on a host atom's site"], "method": "Plane-wave PAW DFT in our DFT code, in a neutral periodic cell of the ideal crystal, of fixed size, at 0 K, with no zero-point energy or spin–orbit coupling. The learned potential PET-OMat-S 1.0 proposed starting structures, and gives none of the values. r²SCAN relaxed them with quicker settings: a 2×2×2 k-mesh, a smearing of 0.2 eV, coarser grids, larger cores for a host's late metals, and plane waves that fade out around 390 eV. r²SCAN's energies are single points at those structures, on a 8×8×8 mesh (interpolated from a coarser one) with that cutoff at 450 eV and a search for lower electronic and magnetic states, and are extrapolated from a smearing of 0.1 eV to none. PBEsol, RPBE and optB86b-vdW gave single points on the coarse mesh, with spin only where r²SCAN has moments and with those structures stretched to each one's own lattice, and take r²SCAN's correction for the mesh.", "search": "The potential found 6 forms and tried 48 paths between them. r²SCAN then made 8 relaxations, screened the saddles that could matter by single points, and made 8 climbing-image elastic bands, from bent starts. No saddle's vibrations were calculated. The search allows one vacancy, within 5.4 Å of the guest, and at most one host atom on a wrong site, so it leaves out clusters of vacancies. This is diffusion through the perfect lattice, while in a real film grain boundaries are often much faster.", "definitions": "The migration barrier is the highest saddle of the lowest path found on which the guest can travel without end, over the defect's lowest form. The pair has to travel as a whole, so the vacancy must also get round the guest, or leave it and come back. A binding energy is positive where the two attract. The activation energies are the highest saddle over the lone guest on its site, with and without the cost of making the vacancy, and hold at low temperature while few guests are paired. But where a vacancy costs less than the binding energy, most guests on these sites are paired in equilibrium, so the one with equilibrium vacancies counts from the pair, and equals the migration barrier. Clusters aren't allowed for. A guest that prefers another sort of site has to pay that difference too. A removed host atom goes to a reservoir at either of two limits. Each is where the host meets that pure element (face-centred cubic Rh; face-centred cubic Al) or, if that comes first, where the other element's vacancies cost nothing. Each method has its own limits, which are named as in r²SCAN. These are outer bounds, which ignore antisites, the host's other compounds and any that the guest would form. A relaxation volume is by how much the defect would swell a free crystal, and directions are on the conventional cell's three axes.", "known_errors": "Against measurements, the main method's activation energies with equilibrium vacancies, taken at a pure element's chemical potential or midway between the two and not at these records' narrower limits, were 51% off on average (2.25 eV, and at worst 101% too high, for Mo in MoSi₂) for 10 cases in TiC, ZrC, NbC, NiAl, MoSi₂, TiSi₂, CoSi₂ and TiN, and 9 were too high. That misses our mark for the values. The other functionals erred alike. The cell's size and the search's limits explain a part. The rest, which wasn't tested, is probably that real samples are off stoichiometry, and diffuse by clusters of defects or along boundaries. So diffusion in a real film may be many decades faster. The barrier wasn't checked apart from the other terms. In tests, a final mesh 1.6 times as dense moved 9 barriers by 0.01 eV on average (0.4% of their size, and 0.03 eV at most), and 21 vacancies' formation energies by 0.03 eV on average (1.4% of their size, and 0.13 eV at most). Cells of twice the size moved 14 barriers by 0.09 eV on average (3.0% of their size, and 0.39 eV at most), and 12 vacancies' formation energies by 0.07 eV on average (2.3% of their size, and 0.29 eV at most). VASP in our DFT code's place moved 7 barriers by 0.01 eV on average (0.3% of their size, and 0.02 eV at most), and 4 vacancies' formation energies by 0.01 eV on average (0.3% of their size, and 0.02 eV at most). The search can miss a lower path or form. Of 53 routes that a test searched again, twice as hard and with other potentials, 4 ended with a saddle or a resting form over 0.1 eV lower, and 2 with one that much higher, by up to 23% of the barrier. Binding energies are less sure in proportion. The denser mesh moved 7 of them by 0.03 eV on average (9% of their size, and 0.06 eV at most), and the larger cells moved 10 by 0.04 eV (10%, and 0.14 eV at most).", "doubts": ["Some of these results are doubtful; see the notes after them."], "host": {"name": "RhAl", "structure": "CsCl type", "space_group": "Pm-3m (221)", "r²SCAN lattice constants, Å": [2.979, 2.979, 2.979], "r²SCAN bulk modulus, GPa": 213, "supercell": "108 sites, at least 12.64 Å from their images", "formation energy, eV per atom": {"r²SCAN": -1.16, "PBEsol": -1.09, "RPBE": -1.06, "optB86b-vdW": -1.07}, "r²SCAN mean Bader charges, e": {"Rh": -2.15, "Al": 2.15}, "r²SCAN chemical potentials, in eV from the pure elements'": {"Rh-rich (where Al vacancies cost nothing)": {"Rh": -0.2, "Al": -2.13}, "Al-rich (where Rh vacancies cost nothing)": {"Rh": -1.98, "Al": -0.34}}}, "values": {"migration barrier, eV": {"r²SCAN": 3.53, "PBEsol": 3.36, "RPBE": 2.93, "optB86b-vdW": 3.06}, "vacancy's formation energy, eV": {"against pure Rh": {"r²SCAN": 1.98, "PBEsol": 1.94, "RPBE": 1.82, "optB86b-vdW": 1.85}, "Rh-rich (where Al vacancies cost nothing)": {"r²SCAN": 1.78, "PBEsol": 1.94, "RPBE": 1.59, "optB86b-vdW": 1.73}, "Al-rich (where Rh vacancies cost nothing)": {"r²SCAN": 0.0, "PBEsol": 0.0, "RPBE": 0.0, "optB86b-vdW": 0.0}}, "activation energy with equilibrium vacancies, eV": {"Rh-rich (where Al vacancies cost nothing)": {"r²SCAN": 4.88, "PBEsol": 5.0, "RPBE": 4.33, "optB86b-vdW": 4.61}, "Al-rich (where Rh vacancies cost nothing)": {"r²SCAN": 3.53, "PBEsol": 3.36, "RPBE": 2.93, "optB86b-vdW": 3.06}}, "binding energy of the lowest pair, eV": {"r²SCAN": 0.43, "PBEsol": 0.29, "RPBE": 0.18, "optB86b-vdW": 0.18}, "activation energy at a fixed concentration of vacancies, eV": {"r²SCAN": 3.1, "PBEsol": 3.07, "RPBE": 2.75, "optB86b-vdW": 2.88}, "r²SCAN binding energy of a pair 5.16 Å apart, partly with the quicker settings, eV": 0.3, "the path's highest hop that moves the guest": {"in which": "an atom of Al moves 2.47 Å and the guest moves 2.27 Å", "its top over the lowest pair, eV": {"r²SCAN": 0.86, "PBEsol": 0.72, "RPBE": 0.57, "optB86b-vdW": 0.59}}, "directions": "That barrier is for travel in all three dimensions.", "agreement": "r²SCAN, PBEsol, RPBE and optB86b-vdW put the migration barrier from 2.93 to 3.53 eV, a spread of 17% of r²SCAN's value."}, "rates": {"about": "Each is log₁₀ of a rate in s⁻¹, as ν exp(−E/kT) with that functional's energy. ν is 4.1 THz, the frequency in a sine-shaped well of the limiting hop's r²SCAN height, length and mass. That leaves out the entropy and the number of equivalent hops, which can add two or more decades, and an error of 0.1 eV is 0.75 decades at 400 °C.", "one pair's passages over the highest saddle": {"100 °C": {"r²SCAN": -35.0, "PBEsol": -32.7, "RPBE": -27.0, "optB86b-vdW": -28.8}, "400 °C": {"r²SCAN": -13.8, "PBEsol": -12.5, "RPBE": -9.3, "optB86b-vdW": -10.3}, "800 °C": {"r²SCAN": -3.9, "PBEsol": -3.1, "RPBE": -1.1, "optB86b-vdW": -1.8}}}, "the lowest form, in r²SCAN": {"form": "The guest is on a site of Al, 0.22 Å from its centre. Empty or shared site: Rh (2.4 Å from the guest). An atom of Al (2.8 Å from the guest) stands on a site of Rh.", "guest's nearest atoms' distances, Å": {"Rh": [2.58, 2.59, 2.59, 2.7, 2.7, 2.73], "Al": [2.77, 2.9, 2.9, 2.91, 3.15, 3.18, 3.18]}, "guest's Bader charge, e": 0.0, "guest's Bader volume, Å³": 19.2, "guest's moment, μB": 0.0, "relaxation volume, Å³": 7.5, "atoms around the guest (x y z from it, Å)": "Rh -1.39 1.68 -1.39; Rh -1.38 -1.39 1.70; Rh 1.70 -1.39 -1.38; Rh -1.39 1.64 1.63; Rh 1.63 1.64 -1.39; Rh 1.60 1.53 1.60; Al 1.68 -1.42 1.68; Al 0.06 -2.90 0.06; Al -2.90 0.10 0.11; Al 0.11 0.10 -2.90; Al 0.13 3.14 0.13; Al 3.18 0.16 0.08; Al 0.08 0.16 3.18"}, "the highest saddle, in r²SCAN": {"on a hop in which": "an atom of Rh moves 3.04 Å", "that atom's nearest atoms' distances, Å": {"Al": [2.3, 2.3, 2.38, 2.38], "Sb": [2.87]}, "guest's nearest atoms' distances, Å": {"Al": [2.67, 2.67, 2.69, 2.69, 2.76, 2.76, 2.88, 2.88], "Rh": [2.8, 2.87, 3.04, 3.04, 3.18, 3.21]}, "guest's Bader charge, e": -1.0, "guest's Bader volume, Å³": 23.3, "guest's moment, μB": 0.0, "relaxation volume, Å³": 16.2, "atoms around the guest (x y z from it, Å)": "Al 1.22 1.88 1.46; Al 1.22 -1.88 1.46; Al 1.35 -1.55 -1.74; Al 1.35 1.55 -1.73; Al -1.79 -1.57 1.38; Al -1.79 1.57 1.38; Rh -0.22 0.00 2.80; Rh 2.55 0.00 1.32; Al -1.76 1.52 -1.70; Al -1.76 -1.52 -1.70; Rh -0.24 -3.03 -0.19; Rh -0.24 3.03 -0.19; Rh -0.23 0.00 -3.17; Rh -3.21 0.00 -0.18"}, "path": {"about": "Energies here are r²SCAN's with the quicker settings, over form A, which is the lowest with the final ones. These hops can be repeated without end, and each round advances the guest by 2.11 Å along [0 1 -1] on average.", "forms": {"A": {"energy, eV": 0.0, "form": "The guest is on a site of Al, 0.22 Å from its centre. Empty or shared site: Rh (2.4 Å from the guest). An atom of Al (2.8 Å from the guest) stands on a site of Rh."}, "B": {"energy, eV": 0.23, "form": "The guest is on a site of Rh, 0.11 Å from its centre. Empty site: Rh (4.1 Å from the guest)."}, "C": {"energy, eV": 0.18, "form": "The guest is on a site of Rh, 0.05 Å from its centre. Empty site: Rh (2.9 Å from the guest)."}}, "hops": [{"from": "A", "to": "B", "in which": "an atom of Al moves 2.47 Å and the guest moves 2.27 Å", "top, eV": 0.87}, {"from": "B", "to": "C", "in which": "an atom of Rh moves 3.04 Å", "top, eV": 3.52}, {"from": "C", "to": "B", "in which": "an atom of Rh moves 3.04 Å", "top, eV": 3.52}, {"from": "B", "to": "A", "in which": "an atom of Al moves 2.47 Å and the guest moves 2.27 Å", "top, eV": 0.87}, {"from": "A", "to": "A", "in which": "an atom of Al moves 2.57 Å and an atom of Al moves 2.57 Å", "top, eV": 1.93}]}, "notes_on_the_results": {"doubts": ["In r²SCAN the guest and a vacancy on the Rh sites still attract by 0.30 eV when 5.16 Å apart. If that comes from the cell's size, that site's solution, binding and activation energies are off by up to as much.", "A host atom's hop limits the path, and atoms can take wrong sites well under its top. Cycles with two host atoms on wrong sites weren't tried, so the barrier is an upper bound.", "The host's atoms are arranged otherwise in the lowest pair than round the lone vacancy. The other methods take r²SCAN's choice for each, which may itself make their binding energies differ."]}, "run_times": ["r²SCAN relaxation of the perfect supercell, in our DFT code (108 atoms): 87 s on 16 vCPUs (AMD EPYC).", "r²SCAN single points at the full cutoff, on the fine mesh with a search for lower electronic states, and on the coarse mesh, in our DFT code, 8 runs (107 to 108 atoms): 41 to 57 s each on one H100.", "single points in PBEsol, RPBE, optB86b-vdW, in our DFT code, 4 runs (107 to 108 atoms): 11 to 29 s each on one H100.", "relaxations of a reference crystal or molecule in each functional, in our DFT code, 8 runs (1 to 6 atoms): 5 to 57 s each on 8 vCPUs (AMD EPYC).", "a search for forms and paths with the learned potential PET-OMat-S 1.0, which only proposes structures (107 atoms): 499 s on 8 vCPUs (AMD EPYC).", "a stretch of the search for the lowest path, which is many r²SCAN relaxations and elastic bands, in our DFT code (107 atoms): 99 s on one H100.", "a search for single sites' forms with the learned potential PET-OMat-S 1.0, which only proposes structures, 2 runs (107 to 108 atoms): 36 to 233 s each on 4 vCPUs (AMD EPYC).", "r²SCAN relaxations of one site, in our DFT code, 2 runs (107 to 108 atoms): 32 to 41 s each on 8 vCPUs (AMD EPYC, AMD EPYC 9755)."]}